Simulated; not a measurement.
{"formula": "SrCuF5", "space_group": "C2/c", "property": "magnetic ordering temperature, exchange couplings and magnons", "method": {"name": "r²SCAN fit to collinear orders' energies, with a classical Monte Carlo", "program": "The DFT code and UppASD 6.0.2", "known_error": "Our tests had too few crystals with such spins to give its error."}, "notes": ["These values belong to the calculated collinear order, which may well not be the real one, and another order would have others.", "The couplings are from the energies of collinear orders, with the relaxed crystal held. 16 runs were made, in cells of up to 28 atoms. The k-meshes have 24 to 48 points.", "The Curie–Weiss temperature is much rougher than an ordering temperature, and can have the wrong sign where couplings compete.", "With the same couplings, quantum spins S would have mean-field and Curie–Weiss temperatures (S + 1)/S times as large as these classical ones.", "The remaining notes are on the crystal's structure and ground state.", "r²SCAN can choose the wrong magnetic order, or give one to a crystal that really has none."], "caution": "Some of these results are doubtful; see the notes after them.", "structure": {"cell": {"a": 9.237, "b": 6.625, "c": 7.688, "beta": 114.74}, "sites": [["Sr", "4e", 0, 0.4523, 0.25], ["Cu", "4a", 0, 0, 0], ["F", "4e", 0, 0.0559, 0.25], ["F", "8f", 0.0187, 0.2809, 0.9769], ["F", "8f", 0.2184, 0.028, 0.6126]], "relaxed_in": "r²SCAN", "starting_structure": "a guess, made by putting other elements into another crystal's structure, and relaxing or resizing it with learned potentials"}, "values": {"neel_temperature_K": null}, "ground_state": {"method": "r²SCAN", "program": "dft", "energy_above_hull_meV_per_atom": 12, "magnetic_order": "antiferromagnetic"}, "notes_on_the_results": {"notes": ["This fit gave KCuF₃ five times its measured temperature, so with spins on Cu none of the figures below is given as a value.", "They are fitted to E = −Σ J e·e over pairs of unit vectors, so a positive J favours parallel spins. There are 7 couplings, out to 7.7 Å, which take in those of longer bonds. Of the couplings, 3 are too small to tell from none, and taken as none. The fit misses the energies by 0.04 meV per spin, where those energies span 120 meV per spin. The spins are Cu 2.0 μB, by the orders' net moments.", "The chief couplings in meV, each with the first atom's number of such neighbours and how their spins lie: Cu–Cu −59.5 (2 at 3.84 Å, opposed), −0.5 (2 at 6.63 Å, parallel), −0.48 (4 at 7.66 Å, opposed), −2.7 (2 at 7.69 Å, parallel).", "All of one atom's couplings add up to: Cu +114 meV. In such a sum each counts as positive where it favours this order. In the model, parallel spins lie 121 meV per spin above this order, with the structure held.", "In the model this order is stable against every small turn, so no spiral, canting or other order lies lower.", "In a classical Monte Carlo (UppASD) it orders at 35 K, against 443 K in mean field. Its couplings of over a twentieth of the strongest join the spins only into chains. The Monte Carlo's figure then rests on what little holds the order together, and on the shape of the sample that was simulated, so it isn't given as a value. Whether and where the real crystal orders would also depend on quantum fluctuations and on the anisotropy, which is left out. The Curie–Weiss temperature is −493 K.", "Magnons, by UppASD's linear spin-wave theory without anisotropy: their band is 110 meV wide, and long waves travel at 64 km/s in the fastest direction. The long waves' speed in the slowest direction couldn't be settled.", "The remaining notes are on the crystal's structure and ground state.", "Without a U, the gap in r²SCAN of a compound with moments on an open d shell can be several times too narrow."]}, "run_times": {"this_property": ["r²SCAN single point, 2 runs (14 atoms, 48 k-points, spin-polarised): 15 to 17 s each on 4 vCPUs (AMD EPYC).", "r²SCAN single point, 14 runs (28 atoms, spin-polarised): from 10 s to 20 s (both of those: 24 k-points) on 16 vCPUs (AMD EPYC), summing to 3.1 min.", "UppASD, classical Heisenberg Monte Carlo temperature scan with the model's ground state and spin waves (2 spins and 10 couplings per cell, supercells of some thousands of spins): 23 s on 16 vCPUs (Intel Xeon).", "Together these used 58 vCPU-minutes."]}}